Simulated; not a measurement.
{"material": "P6₃/mmc C(0001) on Pm-3m Ti₃AlC(100)", "family": "joints between two conductors", "design": {"substrate": "Ti3AlC", "film": "C P6_3/mmc", "fit": 1}, "method": "One abrupt interface between two stoichiometric slabs in vacuum, at 0 K, with the film strained to the substrate. Indices are on the axes of each space group's standard setting. Each crystal was relaxed beforehand in r²SCAN+rVV10 in VASP. The learned potential PET-MAD ranked its faces and endings, and with D3 chose the arrangement, and but for magnetic metals and some other magnets set the film's thinning and inner displacements and each slab's far face, which DFT holds as they are. r²SCAN+rVV10 in our DFT code (PAW, 480 eV, dipole correction) relaxed up to 6 Å on each side of the interface, and the same atoms of each slab alone, for up to three pairs of endings. The values are those of the pair with the highest work of separation less the cost of its two cuts, which is the potential's less what the bare slabs gain in DFT.", "check_against_measurements": {"summary": "The works were compared with published values for 30 pairs. The 6 pairs of solid elements, whose values rest on estimated surface energies, were 0.27 J/m² off (root mean square), but the 24 of a metal on a carbide, nitride or boride, mostly measured as liquid drops and then raised by 28% (the median by which the solid metals' calculated surface energies exceed their liquids' measured surface tensions), were 1.3 J/m² too high on average, and their differences hardly beat predicting none (1.15 against 1.26 J/m²). The work functions of 41 faces, nearly all of elements, were 0.31 eV off, and 0.11 eV too low on average. Works between other compounds, and the distance, are unchecked. About a fifth of the library was added after this comparison: most of its magnets, ordered alloys and semimetals, every crystal of over 24 atoms, and those with Pr, Nd or a noble gas.", "properties": {"work of separation": {"bar": "missed, with an error in a change of 1.18 J/m², against a bar of 0.45 and 1.44 for predicting no change", "least_change_taken_as_resolved": "1.45 J/m²"}, "contact potential": {"bar": "missed, with an error in a change of 0.41 eV, against a bar of 0.30 and 0.82 for predicting no change", "least_change_taken_as_resolved": "0.45 eV"}}}, "warnings": ["Nothing tests how far the two crystals would react in time, or whether this interface could be grown. Other faces, endings or oxygen contents can give very different values."], "caution": "Some of these results are doubtful; see the notes after them.", "substrate": {"formula": "Ti3AlC", "space_group": "Pm-3m", "lattice_lengths_A": [4.163, 4.163, 4.163], "face": "(100)", "cells_in_the_ending": 1, "outer_planes_before_relaxing": "Ti₂C, TiAl at 2.1 Å", "on_the_relaxed_bare_face": "each element's outermost atom lies at a depth of 0.0 Å for C, 0.3 Å for Ti and 2.2 Å for Al", "bare_work_function_eV": 4.4}, "film": {"formula": "C", "space_group": "P6_3/mmc", "lattice_lengths_A": [2.456, 2.456, 6.64], "face": "(0001)", "cells_in_the_ending": 1, "outer_planes_before_relaxing": "C₂, C₂ at 3.3 Å", "note": "The lattice lengths are the unstrained crystal's, and the bare levels the strained film's.", "bare_work_function_eV": 4.26}, "fit": "10 cells of C(0001) on 3 of Ti₃AlC(100), with [1-100] along [010], in 52.0 Å² and 125 atoms; the film is strained by +1.7% and −2.1% in the plane and +0.2% along its normal", "values": {"work_of_separation_J_per_m2": 0.85, "shortest_distance_across_A": 2.38, "contact_potential_eV": -0.14}, "standard_errors": {"contact_potential_eV": 0.18}, "definitions": {"work_of_separation_J_per_m2": "The energy to part the interface into two relaxed slabs, with the film still strained.", "shortest_distance_across_A": "The shortest distance between an atom of the substrate and one of the film.", "contact_potential_eV": "The film's work function less the substrate's, on the bare faces that join.", "standard_errors": "Rough allowances for tied endings, a field in a slab, charge in r²SCAN's bands or a semimetal's gap on the k-mesh. They aren't statistical, and leave out the method's own error."}, "search": ["the learned potential PET-MAD, with D3's dispersion, relaxed 32 placings of 2 pairs of endings, and has a work of separation of 0.51 J/m² for this one", "Ti₃AlC ends, before relaxing and in one cell of its face, in Ti₂C, TiAl at 2.1 Å", "C ends, before relaxing and in one cell of its face, in C₂, C₂ at 3.3 Å"], "other_endings": ["in the same DFT with Ti₃AlC ending in TiAl, Ti₂C at 2.1 Å, which ranks 0.11 J/m² behind: contact potential +0.47 eV and work of separation 0.75 J/m², with a bare work function of 3.78 eV for Ti₃AlC and C–Ti nearest across (its joined cell's furthest atom, of Al, moved 0.60 Å)"], "bonding": "shortest distance across 2.38 Å (C–Ti, the film's atom first); contacts within 1.17 times their covalent radii and 0.7 Å of both atoms' shortest: C–Ti 38.5 per nm² at 2.38–2.51 Å", "structure": {"cell_A": [[4.163, 0.0, 0.0], [0.0, 12.489, 0.0], [0.0, 0.0, 38.4]], "symbols": "Ti Al Ti Ti C Ti Al Ti Ti C Ti Al Ti Ti C Ti Al Ti Ti C Ti Al Ti Ti C Ti Al Ti Ti C Ti Al Ti Ti C Ti Al Ti Ti C Ti Al Ti Ti C C C C C C C C C C C C C C C C C C C C C C C C C C C C C C C C C C C C C C C C C C C C C C C C C C C C C C C C C C C C C C C C C C C C C C C C C C C C C C C C C", "substrate_atoms": 45, "positions_from_the_learned_potential_A": [[2.08, 2.08, 7.64], [0.0, 0.0, 7.72], [0.0, 2.08, 9.66], [2.08, 12.49, 9.66], [2.08, 2.08, 9.65], [2.08, 2.08, 11.73], [0.0, 0.0, 11.74], [4.16, 2.1, 13.78], [2.08, 0.01, 13.8], [2.08, 2.08, 13.81], [2.08, 2.17, 15.85], [4.16, 0.02, 15.97], [4.15, 2.08, 18.14], [2.07, 0.01, 18.1], [2.08, 2.08, 17.84], [2.08, 6.25, 7.64], [0.0, 4.17, 7.72], [0.0, 6.24, 9.66], [2.08, 4.16, 9.66], [2.08, 6.24, 9.65], [2.08, 6.25, 11.73], [0.0, 4.17, 11.74], [4.16, 6.23, 13.78], [2.08, 4.17, 13.75], [2.08, 6.25, 13.81], [2.08, 6.18, 15.86], [4.16, 4.17, 15.99], [4.16, 6.26, 18.14], [2.08, 4.17, 18.37], [2.08, 6.26, 17.84], [2.08, 10.41, 7.64], [0.0, 8.33, 7.72], [0.0, 10.41, 9.66], [2.08, 8.33, 9.66], [2.08, 10.41, 9.65], [2.08, 10.41, 11.73], [0.0, 8.33, 11.74], [4.16, 10.41, 13.78], [2.08, 8.32, 13.8], [2.08, 10.41, 13.8], [2.08, 10.41, 15.84], [4.16, 8.32, 15.98], [0.0, 10.41, 18.31], [2.08, 8.34, 18.11], [2.09, 10.42, 17.81], [0.71, 11.7, 30.76], [2.11, 11.7, 30.76], [0.68, 11.71, 27.24], [1.37, 0.47, 27.24], [0.71, 11.69, 23.76], [2.11, 11.69, 23.76], [0.73, 11.64, 20.29], [1.41, 0.42, 20.33], [0.71, 1.71, 30.76], [2.11, 1.71, 30.76], [0.68, 1.72, 27.24], [1.37, 2.97, 27.24], [0.71, 1.7, 23.77], [2.11, 1.7, 23.77], [0.72, 1.67, 20.4], [1.4, 2.92, 20.44], [2.79, 0.46, 30.76], [0.03, 0.46, 30.76], [2.76, 0.47, 27.24], [3.45, 1.72, 27.24], [2.8, 0.45, 23.77], [0.03, 0.45, 23.77], [2.8, 0.42, 20.32], [3.49, 1.67, 20.4], [0.71, 4.21, 30.76], [2.11, 4.21, 30.76], [0.68, 4.22, 27.24], [1.37, 5.47, 27.24], [0.71, 4.2, 23.78], [2.11, 4.2, 23.78], [0.73, 4.16, 20.46], [1.4, 5.4, 20.45], [2.79, 2.96, 30.76], [0.03, 2.96, 30.76], [2.76, 2.97, 27.24], [3.45, 4.22, 27.24], [2.8, 2.95, 23.78], [0.03, 2.95, 23.78], [2.81, 2.92, 20.44], [3.48, 4.16, 20.45], [0.71, 6.7, 30.76], [2.11, 6.7, 30.76], [0.68, 6.71, 27.24], [1.37, 7.96, 27.24], [0.71, 6.7, 23.77], [2.11, 6.7, 23.77], [0.72, 6.66, 20.41], [1.41, 7.9, 20.32], [2.79, 5.46, 30.76], [0.03, 5.46, 30.76], [2.76, 5.47, 27.24], [3.45, 6.71, 27.24], [2.8, 5.45, 23.78], [0.03, 5.45, 23.78], [2.81, 5.4, 20.44], [3.49, 6.66, 20.41], [0.71, 9.2, 30.76], [2.11, 9.2, 30.76], [0.68, 9.21, 27.24], [1.37, 10.46, 27.24], [0.71, 9.2, 23.76], [2.11, 9.2, 23.76], [0.73, 9.17, 20.27], [1.4, 10.41, 20.49], [2.79, 7.95, 30.76], [0.03, 7.95, 30.76], [2.76, 7.96, 27.24], [3.45, 9.21, 27.24], [2.8, 7.95, 23.77], [0.03, 7.95, 23.77], [2.8, 7.9, 20.32], [3.48, 9.17, 20.28], [2.79, 10.45, 30.76], [0.03, 10.45, 30.76], [2.76, 10.46, 27.24], [3.45, 11.71, 27.24], [2.8, 10.44, 23.76], [0.03, 10.44, 23.76], [2.81, 10.41, 20.49], [3.48, 11.64, 20.3]], "relaxed_positions_A": [[2.08, 2.08, 7.64], [0.0, 0.0, 7.72], [0.0, 2.08, 9.66], [2.08, 12.49, 9.66], [2.08, 2.08, 9.65], [2.08, 2.08, 11.73], [0.0, 0.0, 11.74], [4.17, 2.1, 13.78], [2.08, 0.01, 13.81], [2.08, 2.08, 13.81], [2.09, 2.12, 15.88], [4.17, 0.02, 15.94], [4.17, 2.06, 18.2], [2.09, 0.01, 18.16], [2.09, 2.1, 17.86], [2.08, 6.25, 7.64], [0.0, 4.17, 7.72], [0.0, 6.24, 9.66], [2.08, 4.16, 9.66], [2.08, 6.24, 9.65], [2.08, 6.25, 11.73], [0.0, 4.17, 11.74], [4.17, 6.23, 13.78], [2.08, 4.16, 13.76], [2.08, 6.24, 13.81], [2.09, 6.21, 15.88], [4.17, 4.16, 15.92], [4.17, 6.27, 18.2], [2.09, 4.17, 18.48], [2.09, 6.23, 17.86], [2.08, 10.41, 7.64], [0.0, 8.33, 7.72], [0.0, 10.41, 9.66], [2.08, 8.33, 9.66], [2.08, 10.41, 9.65], [2.08, 10.41, 11.73], [0.0, 8.33, 11.74], [4.17, 10.41, 13.81], [2.08, 8.32, 13.81], [2.08, 10.41, 13.82], [2.09, 10.41, 15.9], [4.17, 8.31, 15.94], [0.01, 10.41, 18.49], [2.09, 8.32, 18.15], [2.09, 10.41, 17.86], [0.57, 11.68, 30.64], [1.97, 11.68, 30.64], [0.54, 11.69, 27.12], [1.23, 0.45, 27.12], [0.74, 11.68, 23.77], [2.13, 11.69, 23.77], [0.72, 11.65, 20.43], [1.4, 0.42, 20.39], [0.57, 1.69, 30.64], [1.97, 1.69, 30.64], [0.54, 1.7, 27.12], [1.23, 2.95, 27.12], [0.74, 1.69, 23.76], [2.13, 1.7, 23.76], [0.7, 1.67, 20.45], [1.39, 2.92, 20.49], [2.66, 0.44, 30.64], [-0.11, 0.44, 30.64], [2.62, 0.45, 27.12], [3.31, 1.7, 27.12], [2.82, 0.45, 23.76], [0.05, 0.44, 23.76], [2.79, 0.42, 20.39], [3.48, 1.67, 20.45], [0.57, 4.18, 30.64], [1.97, 4.18, 30.64], [0.54, 4.19, 27.12], [1.23, 5.44, 27.12], [0.74, 4.19, 23.77], [2.13, 4.19, 23.77], [0.72, 4.16, 20.52], [1.38, 5.41, 20.49], [2.66, 2.94, 30.64], [-0.11, 2.94, 30.64], [2.62, 2.95, 27.12], [3.31, 4.19, 27.12], [2.82, 2.95, 23.77], [0.06, 2.94, 23.77], [2.8, 2.93, 20.49], [3.47, 4.17, 20.52], [0.57, 6.68, 30.64], [1.97, 6.68, 30.64], [0.54, 6.69, 27.12], [1.23, 7.94, 27.12], [0.74, 6.69, 23.76], [2.13, 6.69, 23.76], [0.7, 6.67, 20.45], [1.4, 7.91, 20.39], [2.66, 5.43, 30.64], [-0.11, 5.43, 30.64], [2.62, 5.44, 27.12], [3.31, 6.69, 27.12], [2.82, 5.44, 23.77], [0.05, 5.44, 23.77], [2.79, 5.41, 20.49], [3.48, 6.66, 20.45], [0.57, 9.18, 30.64], [1.97, 9.18, 30.64], [0.54, 9.19, 27.12], [1.23, 10.44, 27.12], [0.74, 9.19, 23.77], [2.13, 9.19, 23.77], [0.72, 9.18, 20.43], [1.38, 10.41, 20.6], [2.66, 7.93, 30.64], [-0.11, 7.93, 30.64], [2.62, 7.94, 27.12], [3.31, 9.19, 27.12], [2.82, 7.94, 23.76], [0.05, 7.94, 23.76], [2.79, 7.91, 20.39], [3.46, 9.18, 20.43], [2.66, 10.43, 30.64], [-0.11, 10.43, 30.64], [2.62, 10.44, 27.12], [3.31, 11.69, 27.12], [2.82, 10.44, 23.77], [0.05, 10.43, 23.77], [2.8, 10.41, 20.6], [3.47, 11.65, 20.43]], "largest_force_eV_per_A": 0.222}, "notes_on_the_results": {"warnings": ["C has few states at its Fermi level, which its faces, strain or doping can therefore move, and it's calculated without spin–orbit coupling. On this k-mesh its slab shows a gap of 0.36 eV, within which that level is unsure, and the standard errors allow half of it."]}, "run_times": ["structure search with the learned potential PET-MAD and D3 (125 atoms): 488 s on 16 vCPUs (AMD EPYC).", "r²SCAN+rVV10 relaxation of a slab in our DFT code, 6 runs (45 to 125 atoms): 33 to 535 s each on 16 vCPUs (AMD EPYC, Intel Xeon).", "r²SCAN+rVV10 single point of a slab in our DFT code, 2 runs (125 atoms): 244 to 252 s each on 60 vCPUs (Intel Xeon).", "r²SCAN+rVV10 single point of a slab in our DFT code, 3 runs (45 to 80 atoms): 70 to 107 s each on 16 vCPUs (AMD EPYC)."]}